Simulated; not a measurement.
{"formula": "HfCrP", "space_group": "P-62m", "property": "magnetic moments under pressure", "method": {"name": "r²SCAN, from cells of slightly less and more volume with the shape and atoms relaxed, at 0 K", "program": "dft", "known_error": "In our tests of r²SCAN on three strongly magnetic metals, the net moment's fall with pressure was within 12% of the measured one in two of them, but three times too small in YFe₂, and in 29 crystals whose d ln m/d ln V was 1 or more, another meta-GGA found no magnetic order in half, and typically differed by a factor of two in the rest."}, "notes": ["r²SCAN can give V, Cr or Mn moments that are too large, or that the real metal lacks, and may then make it far too soft. In one test, on ten metals in which a third or more of the atoms were of those elements and had at least 1 μB, three bulk moduli were 24 to 43% below the measured ones, and the rest within 18%.", "The values leave out spin–orbit coupling.", "The remaining notes are on the crystal's structure and ground state.", "r²SCAN puts the magnetic metals Cr, Fe and Co too low in energy beside many of their compounds, so one that has been made can seem unstable, most of all where that element is among its competing phases.", "r²SCAN can give a metal moments that are too large, or that the real one lacks, and can choose the wrong order."], "caution": "The crystal's structure or ground state is in some doubt; see the notes after the results.", "structure": {"cell": {"a": 6.463, "c": 3.668}, "sites": [["Hf", "3f", 0.4119, 0, 0], ["Cr", "3g", 0.7577, 0, 0.5], ["P", "1a", 0, 0, 0], ["P", "2d", "1/3", "2/3", 0.5]], "relaxed_in": "r²SCAN", "starting_structure": "a calculated one from the Open Quantum Materials Database"}, "values": {"log_moment_slope_with_log_volume": 1.61, "hydrostatic_bulk_modulus_GPa": 168}, "ground_state": {"method": "r²SCAN", "program": "dft", "energy_above_hull_meV_per_atom": 59, "magnetic_order": "ferromagnetic"}, "notes_on_the_results": {"notes": ["With 2% less and more volume (steps of 0.02 in ln V), and the shape and atoms relaxed, in the same magnetic order, the pressure changes by +3.52 and −3.21 GPa, which is a bulk modulus of 168 GPa. Each 1% of volume changes a by 0.34% and c by 0.32%.", "The integral of the spin density's size, which is 0.96 μB per atom, changes by −3.22% when squeezed and by +3.21% when stretched, so d ln m/d ln V is 1.61. The net moment changes by −0.051 and +0.048 μB per formula unit.", "The remaining notes are on the crystal's structure and ground state.", "Another structure of this formula, one from the Materials Project in space group Pnma, lies 47 meV per atom below the crystal."]}, "run_times": {"this_property": ["r²SCAN relaxation in a fixed cell, 5 runs (9 atoms, 896 k-points, spin-polarised): from 26 s (1 step) to 45 s (4 steps) on 16 vCPUs (Intel Xeon), summing to 2.9 min."]}}